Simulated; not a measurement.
{"material": "amorphous B₀.₈Ga₀.₂O₁.₅ on GaN", "family": "amorphous insulators on GaN and silicon carbide", "design": {"channel": "GaN", "host": "B", "guest": "Ga", "share": 0.2, "nitrogen": 0}, "what": "one cell of amorphous B₀.₈Ga₀.₂O₁.₅", "formula": "Ga10B40O75", "method": "Quenched from the melt with the learned potential PET-MAD, which also gave the vibrations, and relaxed with its cell in r²SCAN (our DFT code). The gap with vibrations is from one snapshot, so its difference from the gap at rest is noisy. A gap is at Γ. It passes over one filled level for every 20 anions, and up to as many empty ones that are spread over fewer than ten atoms. The optical permittivity is from r²SCAN in VASP.", "check_against_measurements": {"summary": "Barriers for holes were compared with 18 photoemission values from three groups, mostly of simple oxides on GaN. A change of insulator within one group's values was 0.63 eV off, against 1.03 eV for predicting no change, but among the metal oxides alone it was hardly better than predicting no change. Barriers for electrons failed the same check (1.6 eV off, no better than no change), and oxynitrides, the interface's own dipole and the other properties are unchecked.", "properties": {"barrier for holes": {"bar": "missed, with an error in a change of 0.63 eV, where 0.5 was allowed and predicting no change gives 1.03", "least_change_taken_as_resolved": "0.65 eV"}}, "failed": {"barrier for electrons": "an error in a change of 1.63 eV, against a bar of 0.50 and 1.60 for predicting no change"}}, "known_limit": "Against 12 measured cases on GaN and SiC, ten of this method's conduction edges were within about 0.8 eV, as often high as low. MgO's was about 3 eV too low, and that of an oxide of Al and Ti 1.5 eV too high. So a change in the barrier for electrons between insulators was no better than predicting none.", "caveats": ["By our own rule, a cell is partly crystallised if its cations' strongest Bragg peak is over half a perfect crystal's. Glassy ones have 0.15 to 0.4 of it, and some lie between.", "The hybrid's gaps of these glasses can miss those of real films by about 2 eV either way. Silica's is 9.9 eV against a measured 8.9 (Afanas'ev and Stesmans, 2000), and MgO's barriers on GaN are 2.3 eV for holes and 0.1 for electrons, against a measured 1.2 and 2.8 (Supardan and colleagues, 2019)."], "quench_ps": 14.7, "partly_crystallised": false, "density_g_cm3": 2.257, "optical_permittivity_zz": 2.189, "gap_ev": {"r2scan": 4.788, "hse06": 6.009, "dielectric_dependent_pbe0": 8.97, "dielectric_dependent_pbe0_with_vibrations": 8.327}, "cations": {"B": {"anions_around": 3.025, "median_bond_angstrom": 1.368}, "Ga": {"anions_around": 4.3, "median_bond_angstrom": 1.864}}, "largest_force_left_ev_angstrom": 0.327, "structure_from_learned_potential": {"lattice_angstrom": [[12.028, 0.0, 0.0], [0.0, 12.028, 0.0], [0.0, 0.0, 12.028]], "sites_fractional": [["O", 0.3974, 0.7136, 0.9213], ["O", 0.6878, 0.5046, 0.9148], ["Ga", 0.1368, 0.1156, 0.8307], ["O", 0.678, 0.9775, 0.0129], ["B", 0.6222, 0.414, 0.888], ["O", 0.0509, 0.5289, 0.5663], ["O", 0.1579, 0.0206, 0.5664], ["B", 0.641, 0.2745, 0.0498], ["B", 0.6096, 0.5165, 0.4515], ["O", 0.8509, 0.5398, 0.4455], ["O", 0.6964, 0.9503, 0.7778], ["O", 0.2787, 0.1611, 0.6335], ["B", 0.0681, 0.9617, 0.3711], ["B", 0.6604, 0.6693, 0.5715], ["O", 0.8939, 0.3952, 0.0586], ["B", 0.93, 0.3256, 0.9772], ["O", 0.0809, 0.2661, 0.3276], ["Ga", 0.7, 0.3181, 0.2802], ["O", 0.9646, 0.9375, 0.4176], ["B", 0.1765, 0.954, 0.6594], ["O", 0.0825, 0.0692, 0.3374], ["O", 0.8843, 0.9086, 0.7335], ["O", 0.3782, 0.0884, 0.1431], ["B", 0.8949, 0.8361, 0.1487], ["O", 0.548, 0.0344, 0.6842], ["O", 0.0332, 0.4021, 0.2009], ["B", 0.7993, 0.4636, 0.3839], ["O", 0.0248, 0.421, 0.7334], ["O", 0.5458, 0.0314, 0.3241], ["O", 0.1577, 0.982, 0.103], ["O", 0.8666, 0.2357, 0.9472], ["B", 0.671, 0.6065, 0.8698], ["B", 0.6357, 0.077, 0.9754], ["O", 0.9914, 0.7475, 0.4697], ["O", 0.301, 0.5981, 0.228], ["O", 0.3828, 0.387, 0.7168], ["B", 0.7646, 0.9077, 0.0119], ["B", 0.0533, 0.3358, 0.8077], ["O", 0.3662, 0.3539, 0.4817], ["O", 0.1784, 0.3998, 0.6005], ["B", 0.7875, 0.6409, 0.7172], ["O", 0.1091, 0.2485, 0.7664], ["B", 0.8094, 0.9622, 0.8104], ["Ga", 0.0954, 0.1189, 0.0587], ["O", 0.1174, 0.7973, 0.0462], ["O", 0.2157, 0.6693, 0.4946], ["B", 0.2088, 0.1205, 0.5543], ["O", 0.3389, 0.8461, 0.7882], ["B", 0.7229, 0.8635, 0.5482], ["O", 0.5734, 0.6592, 0.8594], ["B", 0.1152, 0.1697, 0.3748], ["O", 0.0079, 0.0961, 0.9299], ["B", 0.3678, 0.8211, 0.8953], ["B", 0.0797, 0.4448, 0.6398], ["O", 0.9035, 0.5453, 0.1868], ["O", 0.5616, 0.4164, 0.7912], ["O", 0.145, 0.8838, 0.3458], ["O", 0.2178, 0.8511, 0.6352], ["O", 0.3569, 0.5445, 0.5219], ["O", 0.831, 0.0779, 0.8397], ["O", 0.3683, 0.899, 0.9761], ["B", 0.2076, 0.5642, 0.282], ["B", 0.0477, 0.2913, 0.2227], ["O", 0.6575, 0.7801, 0.5925], ["O", 0.6481, 0.1976, 0.3495], ["O", 0.8346, 0.3725, 0.3282], ["B", 0.9002, 0.1348, 0.904], ["Ga", 0.9185, 0.7891, 0.8112], ["O", 0.4637, 0.205, 0.2812], ["O", 0.4751, 0.659, 0.2956], ["O", 0.153, 0.9861, 0.7634], ["Ga", 0.3355, 0.3571, 0.3203], ["Ga", 0.1983, 0.5141, 0.4927], ["O", 0.7089, 0.5973, 0.6473], ["B", 0.519, 0.9476, 0.3935], ["B", 0.9237, 0.8431, 0.4614], ["B", 0.4235, 0.4541, 0.5043], ["O", 0.4131, 0.5377, 0.8383], ["O", 0.6191, 0.627, 0.4761], ["O", 0.4377, 0.4654, 0.2873], ["O", 0.6397, 0.1602, 0.0536], ["Ga", 0.1297, 0.7438, 0.3908], ["O", 0.0256, 0.2151, 0.1422], ["O", 0.7916, 0.8521, 0.1085], ["B", 0.0857, 0.8928, 0.0961], ["B", 0.5752, 0.991, 0.583], ["O", 0.5351, 0.4505, 0.5045], ["B", 0.9384, 0.6443, 0.1488], ["B", 0.3745, 0.1761, 0.2113], ["O", 0.347, 0.7046, 0.6467], ["O", 0.4955, 0.9697, 0.5049], ["O", 0.8185, 0.827, 0.4969], ["Ga", 0.3046, 0.0172, 0.0345], ["O", 0.9782, 0.9136, 0.1302], ["O", 0.2135, 0.465, 0.3468], ["O", 0.9175, 0.7404, 0.2068], ["O", 0.1168, 0.6288, 0.2933], ["O", 0.2201, 0.1285, 0.9619], ["O", 0.618, 0.321, 0.9483], ["O", 0.679, 0.4669, 0.3756], ["O", 0.5171, 0.8439, 0.3463], ["B", 0.4525, 0.4457, 0.7809], ["B", 0.6123, 0.0238, 0.7799], ["B", 0.3021, 0.798, 0.6921], ["O", 0.0232, 0.3516, 0.9161], ["B", 0.4068, 0.5721, 0.2689], ["O", 0.6858, 0.9688, 0.5514], ["O", 0.9871, 0.6471, 0.0449], ["O", 0.7684, 0.6606, 0.8274], ["O", 0.3975, 0.7422, 0.4602], ["O", 0.658, 0.339, 0.1397], ["O", 0.5864, 0.087, 0.8728], ["O", 0.8904, 0.6707, 0.6797], ["B", 0.0471, 0.7254, 0.989], ["B", 0.4628, 0.7468, 0.3689], ["O", 0.0371, 0.733, 0.8774], ["O", 0.8286, 0.8883, 0.9187], ["B", 0.335, 0.6778, 0.5324], ["B", 0.4604, 0.6349, 0.8718], ["B", 0.9441, 0.4458, 0.1466], ["B", 0.5548, 0.144, 0.3191], ["Ga", 0.9312, 0.6216, 0.5376], ["Ga", 0.304, 0.3061, 0.6234], ["O", 0.1875, 0.185, 0.4624], ["O", 0.2885, 0.2511, 0.224]]}, "structure_after_r2scan": {"lattice_angstrom": [[12.791, -0.32, 0.487], [-0.32, 11.891, -0.39], [0.487, -0.39, 11.308]], "sites_fractional": [["O", 0.4481, 0.7461, 0.9156], ["O", 0.6241, 0.4259, 0.8771], ["Ga", 0.1862, 0.1501, 0.8228], ["O", 0.7115, 0.976, 0.0242], ["B", 0.5327, 0.361, 0.9006], ["O", 0.0243, 0.5286, 0.5649], ["O", 0.1621, 0.0022, 0.587], ["B", 0.6097, 0.259, 0.0503], ["B", 0.5781, 0.5203, 0.4697], ["O", 0.8105, 0.5414, 0.4764], ["O", 0.7815, 0.9864, 0.7105], ["O", 0.2617, 0.1662, 0.658], ["B", 0.0705, 0.9564, 0.3689], ["B", 0.6464, 0.6818, 0.5875], ["O", 0.9135, 0.4066, 0.1013], ["B", 0.9538, 0.343, 0.0077], ["O", 0.0822, 0.2675, 0.3651], ["Ga", 0.6762, 0.3255, 0.2722], ["O", 0.971, 0.9276, 0.419], ["B", 0.18, 0.9429, 0.6878], ["O", 0.085, 0.0672, 0.3403], ["O", 0.9488, 0.9183, 0.7344], ["O", 0.3717, 0.067, 0.1412], ["B", 0.9077, 0.8497, 0.144], ["O", 0.6134, 0.0354, 0.6659], ["O", 0.0097, 0.4099, 0.2757], ["B", 0.7651, 0.4687, 0.3991], ["O", 0.024, 0.4315, 0.7495], ["O", 0.5234, 0.0291, 0.2972], ["O", 0.1598, 0.9974, 0.0807], ["O", 0.9011, 0.246, 0.9676], ["B", 0.6458, 0.5381, 0.882], ["B", 0.6733, 0.0659, 0.9763], ["O", 0.9937, 0.7335, 0.4602], ["O", 0.3292, 0.591, 0.2018], ["O", 0.3519, 0.426, 0.6856], ["B", 0.7731, 0.8858, 0.0039], ["B", 0.075, 0.3695, 0.8256], ["O", 0.3356, 0.3539, 0.4801], ["O", 0.153, 0.4129, 0.5857], ["B", 0.7593, 0.6222, 0.7391], ["O", 0.1549, 0.3013, 0.7821], ["B", 0.8778, 0.9988, 0.757], ["Ga", 0.1243, 0.1475, 0.0659], ["O", 0.1135, 0.8046, 0.0297], ["O", 0.2024, 0.669, 0.4873], ["B", 0.2006, 0.1081, 0.5752], ["O", 0.2883, 0.7835, 0.8268], ["B", 0.7386, 0.8559, 0.524], ["O", 0.5752, 0.6167, 0.9213], ["B", 0.1135, 0.1665, 0.3945], ["O", 0.0507, 0.1349, 0.9246], ["B", 0.3722, 0.817, 0.8904], ["B", 0.0605, 0.4563, 0.6387], ["O", 0.9275, 0.5703, 0.232], ["O", 0.4429, 0.3758, 0.847], ["O", 0.1454, 0.8827, 0.3384], ["O", 0.196, 0.8318, 0.6634], ["O", 0.3349, 0.5491, 0.495], ["O", 0.8944, 0.0997, 0.8219], ["O", 0.3843, 0.9251, 0.933], ["B", 0.2319, 0.5636, 0.251], ["B", 0.0477, 0.3043, 0.2634], ["O", 0.6672, 0.7948, 0.5939], ["O", 0.6212, 0.2017, 0.3396], ["O", 0.8023, 0.3857, 0.3224], ["B", 0.9491, 0.1579, 0.9051], ["Ga", 0.9114, 0.7883, 0.8069], ["O", 0.4482, 0.2027, 0.278], ["O", 0.488, 0.6437, 0.2873], ["O", 0.1878, 0.9978, 0.7937], ["Ga", 0.3331, 0.3523, 0.3114], ["Ga", 0.1848, 0.5135, 0.4693], ["O", 0.6742, 0.6161, 0.6734], ["B", 0.5255, 0.9475, 0.3737], ["B", 0.9318, 0.8263, 0.4517], ["B", 0.3904, 0.4568, 0.519], ["O", 0.4287, 0.5703, 0.8024], ["O", 0.5921, 0.6329, 0.4985], ["O", 0.4385, 0.4497, 0.262], ["O", 0.6488, 0.1544, 0.0559], ["Ga", 0.1338, 0.7397, 0.3781], ["O", 0.0517, 0.2455, 0.1569], ["O", 0.8123, 0.8479, 0.1044], ["B", 0.0869, 0.9078, 0.0748], ["B", 0.6182, 0.9921, 0.5511], ["O", 0.4969, 0.4564, 0.5148], ["B", 0.9519, 0.6587, 0.1642], ["B", 0.3651, 0.1602, 0.2111], ["O", 0.332, 0.7057, 0.6347], ["O", 0.53, 0.9802, 0.4932], ["O", 0.8299, 0.8029, 0.4879], ["Ga", 0.3048, 0.0251, 0.0113], ["O", 0.9844, 0.9313, 0.1121], ["O", 0.2191, 0.4623, 0.3138], ["O", 0.9321, 0.7654, 0.2144], ["O", 0.1503, 0.6316, 0.2576], ["O", 0.2499, 0.1604, 0.9656], ["O", 0.5356, 0.2741, 0.9707], ["O", 0.6526, 0.4654, 0.3947], ["O", 0.5219, 0.8375, 0.3314], ["B", 0.4107, 0.4574, 0.7794], ["B", 0.687, 0.0317, 0.7471], ["B", 0.2722, 0.773, 0.7097], ["O", 0.0439, 0.3786, 0.9424], ["B", 0.4201, 0.5587, 0.2497], ["O", 0.7126, 0.9568, 0.4919], ["O", 0.993, 0.6453, 0.049], ["O", 0.748, 0.5753, 0.8444], ["O", 0.3766, 0.7459, 0.4325], ["O", 0.6379, 0.3451, 0.1274], ["O", 0.6598, 0.0739, 0.859], ["O", 0.857, 0.6702, 0.6958], ["B", 0.0422, 0.7257, 0.9791], ["B", 0.4617, 0.7421, 0.3522], ["O", 0.0207, 0.7306, 0.8658], ["O", 0.7955, 0.8328, 0.8968], ["B", 0.3197, 0.6776, 0.5142], ["B", 0.4817, 0.6425, 0.8801], ["B", 0.9478, 0.4587, 0.2026], ["B", 0.534, 0.1442, 0.306], ["Ga", 0.9156, 0.6191, 0.5416], ["Ga", 0.2555, 0.3194, 0.6336], ["O", 0.1752, 0.1758, 0.4901], ["O", 0.2807, 0.2292, 0.2276]]}, "run_times": ["r²SCAN and HSE06 on the channel's crystal in our DFT code (4 atoms): 11 s on 16 vCPUs (Intel Xeon).", "melt, quench and vibrations of the glass with PET-MAD, 6 runs (125 atoms): 2,981 to 3,086 s each on 4 vCPUs (AMD EPYC).", "r²SCAN relaxation of the glass in our DFT code, 6 runs (125 atoms): 548 to 1,232 s each on 16 vCPUs (AMD EPYC, Intel Xeon).", "levels of the glass in our DFT code, once with HSE06 and twice with dielectric-dependent PBE0, 6 runs (125 atoms): 271 to 444 s each on 16 vCPUs (AMD EPYC).", "melt and quench of the insulator on the channel with PET-MAD, 10 runs (312 atoms): 789 to 1,747 s each on 16 vCPUs (AMD EPYC, Intel Xeon).", "r²SCAN relaxation of the stack in our DFT code, 10 runs (402 atoms): 391 to 982 s each on 16 vCPUs (AMD EPYC, Intel Xeon)."]}